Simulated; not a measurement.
{"what": "The least recoil energy that knocks Hf(OH₂) off a surface, as in sputtering and in the ion step of plasma atomic layer etching", "surface": "a rearranged form of amorphous HfO₂ with F, then modified (added HF: 2 in the cell, or 1.7 per nm²)", "kick": "It's given to the group Hf(OH₂), led by its Hf, along the outward normal. All its atoms get the same velocity, whereas a real collision usually hits one. Of a recoil of the Hf alone, only 91% would be the motion of the group as a whole, so its threshold could be quite different.", "series": "Other records change the material, its ending, the modifier, its coverage, the kicked atoms or the angle.", "method": "Born–Oppenheimer molecular dynamics in plane-wave PAW DFT, with r²SCAN in VASP, a cutoff of 400 eV and no dipole correction. It has Γ alone, Gaussian smearing of 0.08 eV, whose free energy it follows, and the PAW files F, H, Hf_pv and O.", "search": "The kicked atoms are given one common velocity, and the rest start still, at 0 K. Velocity Verlet moves them on VASP's forces, with no thermostat and a time step that keeps each move under about 0.1 Å. As bonds stretch, the electrons are solved again from spin-polarised starts, and a lower state is taken. A trial near the threshold then goes back to about where that state became the lower. The energy that it still gains is added to the outward motion of the kicked atoms and their ligands. A trial ends once the leading atom has turned back, or has come clear, with whatever it carries, by 2.5 Å more than the covalent radii's sum and at least 4 Å, or by 0.8 Å less once it's over the whole slab and pulled by under 0.2 eV/Å. One that does neither in 1.6 ps or 700 steps, or that nears the slab's next image, counts as not leaving. One that is clear counts as leaving if it has energy to spare. That is its kinetic energy along the normal, less the binding that remains and the numerical drift of the total energy, of which a hot molecule, or one with atoms that weren't kicked, is charged only its rise's share. The binding comes from the slab and the fragment calculated apart, each neutral and as it stands. Kicks are tried until one that takes it off and one that doesn't lie within 6%. That assumes that a stronger kick never does less, which can fail where the atom runs into others or can take them with it. Where that seemed likely, a weaker kick was tried too.", "limits": "This is one site and one direction, and counts only the first flight. What leaves is taken to be neutral, and the electrons stay in their lowest state that was found. Their total spin is free to change, which a real flight may be too quick for, and would then cost more. There are no vibrations, which would spread the threshold, and no spin–orbit coupling, which would lower it for a heavy open-shell atom. It isn't the ion energy at which sputtering begins, since an ion passes on only part of its energy, and that has to be turned outwards.", "check_against_measurements": "Three thresholds in r²SCAN were checked against electron-beam damage. A threshold's largest part is the energy to free an atom, which was checked by 24 elements' cohesive energies, without zero-point or spin–orbit terms. In r²SCAN those are a mean of 0.36 eV (6%) off, and the differences between elements 0.51 eV (25%), of which 94% have the right sign. The three thresholds meet the marks that were set beforehand, and those differences miss theirs, of 20%. Neither check has a surface of this sort, so it's unchecked.", "slab": "Hf₂₈F₁₀H₈O₅₅, over 119 Å². The slab was cut from a glass that the learned potential PET-MAD-S 1.6 quenched from the melt, and that r²SCAN+rVV10 relaxed to zero stress. Its lower part is held, and carries three split water molecules. That potential placed the water, and annealed the slab, and r²SCAN+rVV10 then chose among several forms. The top's F atoms took the places of the hydroxyls from four split water molecules. This is one patch of 1.2 nm² of one glass, whose sites differ from each other and from other patches'. All that, and any count in its name, describes the surface as it was first made. A further search with nothing added, on learned potentials and then in DFT, found a rearranged form, which is the start here. Its energy against the first, in eV a cell, is -0.29 in r²SCAN+rVV10, -0.28 in RPBE and -0.23 in rev-vdW-DF2. Back bonds broken: 5 Hf–F and 4 Hf–O. New ones: 3 Hf–O and 4 Hf–F. A real surface needn't have this form. The modified layer is the lowest, in r²SCAN+rVV10 in our DFT code, of those that learned potentials proposed after 4,040 trial structures. A plasma leaves a layer that is less ordered, and often thicker. Its lattice is r²SCAN+rVV10's, from our DFT code. Its free atoms were relaxed in r²SCAN in VASP, to a largest force of 0.04 eV/Å.", "threshold_in_r²SCAN": {"eV": 10.3, "between_eV": [10.05, 10.6], "found": "as the middle of those two kicks, to within 2.7%", "the_Hf_leaves_just_above_it_as": "HfF₄(OH₂)"}, "the_kicked_atoms": {"about": "In r²SCAN, before the kick. Bonds are judged by distance, up to 1.25 times the covalent radii's sum, but none is counted between a compound's cations, and only one for an H on a non-metal. Bader's charges scatter by about 0.1 e between like atoms.", "kicked_mass_Da": 196.5, "depth_of_the_Hf_under_the_highest_atom_Å": 2.55, "bonds_to_the_rest_Å": {"Hf–O": [2.02, 2.03], "Hf–F": [2.09, 2.13, 2.15, 2.27, 2.28]}, "bonds_within_the_group_Å": {"Hf–O": [2.24], "O–H": [0.97, 0.99]}, "Bader_charges_e": {"the_kicked_Hf": 2.76, "the_whole_group": 2.84, "mean_of_the_atoms_that_hold_it": {"F": -0.75, "O": -1.25}}, "the_slab's_gap_on_these_k_points_eV": 4.36}, "frozen_removal_energy": {"about": "The energy to take the kicked atoms far away with every atom frozen, theirs and the slab's, as single points on the r²SCAN structure. The slab and the free atoms are each neutral, and each the lowest that a few starting spins led to. The other methods start from r²SCAN's electronic states, and only rVV10 has long-range dispersion. Nothing relaxes, so it's more than a desorption energy.", "eV": {"r²SCAN": 27.37, "r²SCAN+rVV10": 27.76, "PBEsol": 26.58, "RPBE": 24.02, "HSE06": 28.13}, "the_methods": "agree that it costs energy", "spread_eV": 4.11, "spread_%_of_r²SCAN's": 15.0, "moments_in_r²SCAN_μB": {"free Hf(OH₂)": 2, "the slab that is left": 3.98}}, "trials_in_r²SCAN": [{"kick_eV": 10.05, "outcome": "the Hf turned back", "after_fs": 628, "steps_calculated": 438, "highest_rise_of_the_group's_centre_Å": 3.56, "drift_of_the_total_energy_%_of_the_kick": 11.5}, {"kick_eV": 10.6, "outcome": "HfF₄(OH₂) leaves", "after_fs": 675, "steps_calculated": 454, "highest_rise_of_the_group's_centre_Å": 5.58, "binding_that_remains_eV": 0.02, "spare_eV": 0.18, "drift_of_the_total_energy_%_of_the_kick": 10.2}, {"kick_eV": 13.9, "outcome": "HfF₄(OH₂) leaves", "after_fs": 294, "steps_calculated": 197, "highest_rise_of_the_group's_centre_Å": 5.54, "kinetic_energy_along_the_normal_eV": 3.65, "binding_that_remains_eV": 0.02, "spare_eV": 3.47, "drift_of_the_total_energy_%_of_the_kick": 3.7}, {"kick_eV": 23.17, "outcome": "HfF₄(OH₂) leaves", "after_fs": 172, "steps_calculated": 115, "highest_rise_of_the_group's_centre_Å": 5.25, "kinetic_energy_along_the_normal_eV": 11.84, "binding_that_remains_eV": 0.0, "spare_eV": 11.53, "drift_of_the_total_energy_%_of_the_kick": 2.6}, {"kick_eV": 38.62, "outcome": "HfF₄(OH₂) leaves", "after_fs": 121, "steps_calculated": 86, "highest_rise_of_the_group's_centre_Å": 5.05, "kinetic_energy_along_the_normal_eV": 23.36, "binding_that_remains_eV": -0.01, "spare_eV": 22.96, "drift_of_the_total_energy_%_of_the_kick": 1.6}], "the_slowest_flight_that_left": {"about": "In r²SCAN, after the kick of 10.6 eV. The rise, the kinetic energy and the pull are along the normal, for the centre of mass of the kicked atoms with any ligands that hung on them, less any that have broken away. Their moment is that within the PAW spheres, which hold only part of it.", "columns": ["fs", "rise_Å", "kinetic_energy_eV", "the_cell's_potential_energy_eV", "pull_back_eV_per_Å", "moment_μB"], "rows": [[16.3, 0.5, 8.26, 2.12, 7.51, 0.0], [37.3, 1.02, 4.26, 4.76, 6.89, 0.0], [65.8, 1.5, 2.37, 6.44, 0.65, 0.0], [101.8, 2.01, 1.6, 7.63, 1.89, 0.0], [143.8, 2.51, 1.39, 7.88, 1.38, 0.0], [197.8, 3.0, 0.6, 7.29, 2.11, 0.0], [281.8, 3.51, 0.21, 7.46, 0.31, 0.0], [369.9, 4.01, 0.47, 7.22, 2.58, 0.0], [473.25, 4.5, 0.4, 7.36, -0.28, 0.0], [580.85, 5.0, 0.1, 8.32, -0.41, 0.0], [664.23, 5.5, 0.6, 7.74, 0.99, 0.0]], "hardest_pull_eV_per_Å": 8.14, "at_a_rise_of_Å": 0.71, "as_HfF₄(OH₂)_comes_clear": {"angle_from_the_normal_deg": 25, "kinetic_energy_of_its_sideways_motion_eV": 0.07, "kinetic_energy_of_its_rotation_and_vibration_eV": 1.89, "kinetic_energy_of_the_slab_eV": 1.41, "largest_move_of_an_atom_of_the_slab_Å": 1.29}}, "tests_of_the_method": {"The frozen removal energy in r²SCAN on a shifted 2×2 mesh": {"eV": 27.38, "difference_eV": 0.01, "difference_%": 0.0}}, "structure": {"about": "In Å, with atoms counted from 0.", "cell": [[11.045, 0.0, 0.0], [-0.301, 10.819, 0.0], [0.0, 0.0, 26.6]], "symbols": ["O", "O", "O", "Hf", "Hf", "O", "O", "O", "Hf", "O", "Hf", "Hf", "O", "O", "O", "O", "O", "Hf", "O", "Hf", "Hf", "O", "O", "O", "O", "O", "O", "Hf", "O", "O", "Hf", "O", "Hf", "Hf", "O", "Hf", "O", "O", "O", "Hf", "O", "H", "H", "O", "H", "H", "O", "H", "H", "O", "Hf", "O", "O", "O", "O", "O", "Hf", "Hf", "O", "O", "Hf", "O", "O", "Hf", "O", "O", "O", "O", "Hf", "O", "Hf", "O", "Hf", "O", "O", "O", "O", "Hf", "F", "Hf", "F", "Hf", "Hf", "O", "O", "F", "O", "Hf", "O", "O", "F", "O", "Hf", "F", "F", "F", "F", "H", "H", "F", "F"], "positions": [[4.261, 1.958, 4.916], [9.528, 8.735, 4.066], [10.165, 4.413, 4.75], [1.026, 4.792, 4.981], [-0.088, 9.996, 4.558], [4.146, 7.474, 2.655], [6.901, 8.256, 4.61], [1.971, 3.436, 3.627], [3.057, 7.979, 4.209], [5.046, 4.194, 6.951], [2.333, 1.742, 4.914], [5.618, 2.347, 6.356], [9.872, 0.572, 5.287], [7.57, 2.533, 5.751], [1.544, 9.102, 3.87], [0.983, 5.385, 6.872], [2.018, 6.307, 4.3], [8.725, 8.243, 5.782], [9.403, 6.454, 6.39], [8.717, 4.309, 6.109], [5.617, 9.168, 6.042], [10.53, 9.066, 6.431], [4.279, 2.08, 8.061], [5.564, 0.263, 6.567], [1.72, 0.124, 5.932], [3.958, 7.954, 6.117], [6.887, 7.56, 6.973], [8.797, 1.012, 6.78], [7.66, 9.826, 6.836], [9.74, 2.813, 7.216], [-0.152, 6.857, 7.828], [7.726, 4.499, 7.956], [0.732, 10.249, 7.7], [0.517, 3.438, 7.92], [1.548, 3.061, 6.13], [6.206, 5.764, 7.69], [1.466, 8.172, 7.661], [6.846, 1.814, 8.203], [5.192, 9.052, 8.168], [3.387, 7.977, 8.179], [6.962, 5.309, 5.578], [6.879, 6.044, 4.958], [6.892, 8.544, 3.691], [1.034, 0.885, 3.479], [0.503, 1.544, 3.021], [2.618, 3.776, 3.006], [4.565, 9.685, 4.312], [4.377, 10.627, 4.22], [3.936, 6.808, 2.0], [4.214, 6.15, 8.372], [4.052, 3.924, 8.84], [9.404, 8.115, 8.824], [9.927, 0.195, 8.263], [10.309, 5.043, 8.613], [5.822, 4.331, 9.636], [2.769, 10.162, 8.552], [5.175, 0.298, 8.649], [7.37, 8.743, 8.762], [0.952, 1.493, 8.346], [3.8, 2.76, 10.592], [7.466, 3.217, 9.528], [-0.069, 3.137, 10.232], [0.422, 6.84, 9.923], [4.64, 5.565, 12.745], [6.879, 6.848, 9.39], [0.42, 9.897, 9.703], [4.326, 0.264, 10.483], [6.657, 10.456, 9.588], [10.705, 1.066, 9.985], [8.328, 4.737, 10.735], [10.319, 5.123, 10.598], [8.731, 1.722, 10.338], [2.212, 10.11, 10.704], [2.059, 4.047, 9.18], [5.614, 1.551, 14.002], [7.9, 8.672, 10.952], [2.972, 8.101, 10.224], [10.164, 8.588, 10.754], [6.794, 5.611, 12.907], [7.521, 6.61, 11.238], [5.183, 3.634, 12.622], [7.906, 0.131, 11.336], [4.545, 1.538, 12.034], [1.507, 1.188, 11.011], [9.598, 10.472, 11.321], [6.052, -0.155, 12.249], [0.874, 5.005, 11.82], [1.92, 3.267, 11.109], [9.508, 6.806, 11.605], [3.328, 5.237, 11.343], [3.279, -0.019, 12.616], [0.958, 8.6, 11.836], [1.919, 6.851, 11.389], [3.158, 7.059, 13.061], [2.861, 2.577, 12.886], [5.511, 7.159, 11.746], [4.285, 5.228, 14.582], [6.551, 1.254, 13.866], [5.634, 2.407, 14.452], [6.374, 1.984, 11.047], [8.078, 0.99, 13.123]], "held_atoms": [0, 1, 2, 3, 4, 5, 6, 7, 8, 9, 10, 11, 12, 13, 14, 15, 16, 17, 18, 19, 20, 21, 22, 23, 24, 25, 26, 27, 28, 29, 30, 31, 32, 33, 34, 35, 36, 37, 38, 39, 40, 41, 42, 43, 44, 45, 46, 47, 48], "kicked_atoms": [82, 74, 97, 98], "direction_of_the_kick": [0, 0, 1], "moves_of_over_0.2_Å_by_the_end_of_the_trial_at_10.6_eV": {"O 59": [0.04, 0.5, 0.1], "Hf 63": [0.0, 0.76, 0.09], "O 66": [0.03, -0.16, 0.13], "O 71": [0.09, 0.11, -0.21], "O 74": [-2.89, -0.48, 2.99], "Hf 77": [-0.01, 0.18, -0.11], "F 78": [-0.49, -0.33, -0.71], "F 80": [-2.63, -0.68, 6.25], "Hf 81": [-0.08, 0.21, -0.23], "Hf 82": [-0.43, 1.35, 5.84], "O 84": [-0.05, 0.21, -0.08], "F 85": [-0.36, 2.12, 5.81], "O 89": [0.06, 0.39, 0.3], "F 90": [0.71, 3.19, 3.39], "Hf 92": [-0.09, 0.19, -0.06], "F 93": [0.36, 0.85, -0.47], "F 94": [2.09, 1.93, 5.28], "F 95": [0.68, 0.52, 0.73], "F 96": [-0.18, 0.86, 0.08], "H 97": [-4.38, -0.79, 3.63], "H 98": [-3.04, -1.2, 1.6], "F 100": [-0.99, -0.8, -0.26]}}, "run_times": ["r²SCAN relaxation in VASP (101 atoms): 622 s on 32 vCPUs (Intel Xeon).", "single point in VASP (r²SCAN), 8 runs (93 to 101 atoms): 66 to 1,055 s each on 32 vCPUs (AMD EPYC, Intel Xeon).", "single points of a free atom or molecule in VASP, in several spin states (r²SCAN), 5 runs (4 to 8 atoms): 158 to 728 s each on 16 vCPUs (AMD EPYC, Intel Xeon).", "a leg of a r²SCAN trajectory in VASP, 16 runs (101 atoms): 329 to 5,064 s each on 32 vCPUs (AMD EPYC, Intel Xeon).", "single points in VASP (r²SCAN, r²SCAN+rVV10, PBEsol, RPBE), 2 runs (97 to 101 atoms): 225 to 547 s each on 32 vCPUs (AMD EPYC, Intel Xeon).", "single points of a free atom or molecule in VASP, in several spin states (r²SCAN, r²SCAN+rVV10, PBEsol, RPBE) (4 atoms): 303 s on 16 vCPUs (Intel Xeon).", "r²SCAN single point in VASP, with Bader's charges by critic2 (101 atoms): 176 s on 32 vCPUs (AMD EPYC).", "single points in VASP (r²SCAN, HSE06), 2 runs (97 to 101 atoms): 927 to 1,944 s each on 32 vCPUs (AMD EPYC).", "single points of a free atom or molecule in VASP, in several spin states (r²SCAN, HSE06) (4 atoms): 444 s on 16 vCPUs (AMD EPYC)."]}